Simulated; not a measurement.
{"formula": "RbCrP2O7", "space_group": "P2_1/c", "property": "a calculation that gave no result", "of": {"calculation": "magnetocrystalline anisotropy", "settings": {"functional": "r2SCAN", "self-consistent": false}}, "method": {"name": "magnetocrystalline anisotropy, for the crystal as relaxed in r²SCAN+U (U = 1 eV on Cr)", "program": "dft"}, "notes": ["The remaining notes are on the crystal's structure and ground state.", "In our tests on oxides, the gap in r²SCAN with a U missed measured ones by 0.5 eV on average, and was about as often too wide as too narrow.", "r²SCAN+U can choose the wrong magnetic order, or give one to a crystal that really has none."], "structure": {"cell": {"a": 7.485, "b": 9.921, "c": 8.255, "beta": 106}, "sites": [["Rb", "4e", 0.185, 0.1864, 0.0506], ["Cr", "4e", 0.2373, 0.6005, 0.2608], ["P", "4e", 0.1309, 0.5964, 0.8327], ["P", "4e", 0.4339, 0.6328, 0.6887], ["O", "4e", 0.009, 0.5014, 0.2747], ["O", "4e", 0.0866, 0.7372, 0.758], ["O", "4e", 0.1454, 0.5898, 0.0166], ["O", "4e", 0.3189, 0.6037, 0.5111], ["O", "4e", 0.3299, 0.5537, 0.8089], ["O", "4e", 0.3706, 0.0757, 0.7663], ["O", "4e", 0.4439, 0.7188, 0.2402]], "relaxed_in": "r²SCAN+U (U = 1 eV on Cr)", "starting_structure": "a measured one from the Crystallography Open Database"}, "ground_state": {"method": "r²SCAN+U", "program": "dft", "energy_above_hull_meV_per_atom": 0, "magnetic_order": "antiferromagnetic"}, "notes_on_the_results": {"notes": ["The anisotropy is not settled, since the spins' response to spin–orbit coupling comes out unstable. An unstable response may be the method's fault, or the calculated collinear order may be no minimum."]}, "run_times": {"this_calculation": ["r²SCAN single point with force-theorem magnetic anisotropy, stopped by an error, 3 runs (44 atoms, 20 k-points, spin-polarised): 2.9 to 3.9 min each on 16 vCPUs (AMD EPYC), summing to 10 min."]}}